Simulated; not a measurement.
{"formula": "HgAlIO6", "space_group": "P-31c", "property": "spin–orbit splittings at the band edges", "method": {"name": "r²SCAN with spin–orbit coupling", "program": "dft", "known_error": "In our tests on 11 semiconductors with no atom heavier than tellurium, r²SCAN's split-off energies were typically 5% under the measured ones (in Carrier and Wei, arXiv:cond-mat/0403409), while its gaps are usually too narrow, and its spin splittings have had only one test against measurement (Sakano et al., arXiv:1205.3005)."}, "notes": ["The bands, and so the gap, were made self-consistent with spin–orbit coupling, with no atom moved.", "The crystal has an inversion, which with time reversal keeps every level twofold, so no band's spins are split.", "The remaining notes are on the crystal's structure and ground state.", "The gap in r²SCAN is typically 20 to 30% too narrow, by our tests."], "structure": {"cell": {"a": 5.034, "c": 9.968}, "sites": [["Hg", "2b", 0, 0, 0], ["Al", "2c", "1/3", "2/3", 0.25], ["I", "2d", "2/3", "1/3", 0.25], ["O", "12i", 0.0031, 0.377, 0.6453]], "relaxed_in": "r²SCAN", "starting_structure": "a guess, made by putting other elements into another crystal's structure, and relaxing or resizing it with learned potentials"}, "values": {"r²SCAN_gap_without_the_coupling_eV": 1.51, "r²SCAN_gap_with_the_coupling_eV": 1.45, "valence_top_at": "M", "conduction_bottom_at": "Γ", "valence_spin_splitting_meV": 0, "valence_spin_splitting_coefficient_α_eV_Å": 0, "conduction_spin_splitting_meV": 0, "conduction_spin_splitting_coefficient_α_eV_Å": 0}, "ground_state": {"method": "r²SCAN", "program": "dft", "energy_above_hull_meV_per_atom": 0, "magnetic_order": "none"}, "notes_on_the_results": {"notes": ["Without the coupling, neither edge is a threefold level that lies clear of the other bands, so no split-off energy is given."]}, "run_times": {"this_property": ["r²SCAN+SOC single point with band energies (18 atoms, 48 k-points, with a search for the band edges over many further k-points): 20 s on 16 vCPUs (Intel Xeon)."]}}